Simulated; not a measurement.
{"formula": "Sc2S3", "space_group": "R-3", "property": "orbital make-up of the electronic states", "method": {"name": "r²SCAN, with Löwdin's projections of the states", "program": "our DFT code", "known_error": "In our tests on 61 crystals, our DFT code and VASP agreed within 0.05 eV on a centre and 1 point on a share nine times in ten, but another choice of orbitals often changes a share by 10 to 60% of itself, and typically moves a centre by 0.1 eV, or by 0.3 for an early metal's d and 0.7 for a metal's p."}, "notes": ["Our DFT code projects the states on free atoms' orbitals, made orthogonal by Löwdin's method, and our own script averages over energy, so counts and shares are approximate.", "A shell's centre is the mean energy of the middle 80% of its filled states, over all its element's atoms, and its marks are the means around their 10% and 90% points. Its count includes its share of the bonds, so a formally empty shell has one too.", "Energies are from the valence-band top, and states are counted down to −17 eV. A shell may have gaps between its marks, so its centre is a mean and needn't be a level. Weight in a distant band can pull a mark far out, and the centre too.", "The shares of the highest filled and the lowest empty state are means over any states that are degenerate with them. Those within 0.3 eV can differ, since a flatter band nearby can outweigh that state.", "The rest of the states lies in shells that aren't named, such as most elements' outer s, or in no orbital, as between the atoms. Most metals' empty p shells aren't projected on, so their neighbours' counts and shares take in part of that weight.", "The d shell of Sc is wide enough to take in part of the neighbours' states, so its weight in the filled states can be too high.", "The remaining notes are on the crystal's structure and ground state.", "The gap in r²SCAN is typically 20 to 30% too narrow, by our tests."], "caution": "The crystal's structure or ground state is in some doubt; see the notes after the results.", "values": {"filled_shells": {"Sc 3d": {"electrons_per_atom": 1.6, "centre_eV": null, "lower_mark_eV": null, "upper_mark_eV": -1.2}, "S 3p": {"electrons_per_atom": 4.8, "centre_eV": -2.14, "lower_mark_eV": -3.6, "upper_mark_eV": -0.8}}, "shares_within_0.3_eV_of_the_valence_band_top_percent": {"S 3p": 93, "Sc 3d": 5, "the rest": 2}, "shares_within_0.3_eV_of_the_conduction_band_bottom_percent": {"Sc 3d": 86, "S 3p": 8, "the rest": 5}, "shares_of_the_highest_filled_state_percent": {"S 3p": 98, "Sc 3d": 1, "the rest": 1}, "shares_of_the_lowest_empty_state_percent": {"Sc 3d": 87, "S 3p": 8, "the rest": 6}}, "structure": {"cell": {"a": 6.425, "c": 18.255}, "sites": [["Sc", "3a", 0, 0, 0], ["Sc", "3b", 0, 0, 0.5], ["Sc", "6c", 0, 0, 0.1816], ["S", "18f", 0.0121, 0.3202, 0.0884]], "relaxed_in": "r²SCAN", "starting_structure": "a calculated one from the Alexandria database"}, "ground_state": {"method": "r²SCAN", "program": "our DFT code", "energy_above_hull_meV_per_atom": 22, "magnetic_order": "none"}, "notes_on_the_results": {"notes": ["Part of Sc 3d lies far down, among the s bands, which pull its lower mark down to −9.1 eV, and can pull its centre too, which comes out at −2.72 eV, so neither is given as a value.", "The remaining notes are on the crystal's structure and ground state.", "The crystal lies 22 meV per atom above another structure of this formula, one from the Materials Project in space group Fddd."]}, "run_times": {"this_property": ["Our DFT code, r²SCAN single point with density of states (10 atoms, 5×5×5 k-mesh, 11×11×11 k-mesh for the density of states): 14 s on 16 vCPUs (AMD EPYC)."]}}